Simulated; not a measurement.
{"formula": "Sr2Cu(SeO3)3", "space_group": "P-1", "property": "infrared spectrum", "method": {"name": "r²SCAN, from the harmonic vibrations at Γ and the Born charges, with those charges from Berry phases, and with the electronic permittivity in HSE06", "program": "dft", "known_error": "In our tests of r²SCAN on 200 measured infrared and Raman lines of 41 crystals, half of the frequencies were within 1.6% and nine in ten within 7%, soft ones worst, but no intensity was compared with a measurement; none of those tests was on a magnet."}, "notes": ["In our tests HSE06's electronic permittivity was 5% below the measured one in MnO, and 7 to 25% below PBEsol+U's in four oxides.", "By symmetry, the optical modes are 45Ag, seen in Raman spectra alone; and 42Au, seen in infrared spectra alone.", "Only a few kinds of bond are examined in naming a mode's motion, so it may also stretch others.", "The lines are at their harmonic, transverse frequencies. Stability away from Γ wasn't calculated. Intensities are areas, averaged over directions and for a mole of the formula as it's written. A relative one has the largest as 100, and is null where symmetry forbids the line. Only the main shares of the kinetic energy are given.", "The remaining notes are on the crystal's structure and ground state.", "r²SCAN binds monovalent Cu in oxides too weakly against divalent Cu and the metal, by about 0.1 eV for each Cu atom in our test against measurement. So it makes Cu₂O unstable against CuO and Cu, though the real one is stable.", "r²SCAN can choose the wrong magnetic order, or give one to a crystal that really has none."], "caution": "Some of these results are doubtful; see the notes after them.", "structure": {"cell": {"a": 7.206, "b": 7.774, "c": 8.646, "alpha": 102.58, "beta": 105.24, "gamma": 96.37}, "sites": [["Sr", "2i", 0.1223, 0.4858, 0.3066], ["Sr", "2i", 0.2594, 0.911, 0.1088], ["Cu", "2i", 0.4122, 0.6588, 0.7511], ["Se", "2i", 0.1328, 0.9183, 0.7031], ["Se", "2i", 0.2741, 0.3677, 0.912], ["Se", "2i", 0.3982, 0.2024, 0.5305], ["O", "2i", 0.0164, 0.1303, 0.183], ["O", "2i", 0.0309, 0.2945, 0.8529], ["O", "2i", 0.1598, 0.7025, 0.6157], ["O", "2i", 0.2717, 0.591, 0.9067], ["O", "2i", 0.3152, 0.399, 0.5597], ["O", "2i", 0.3331, 0.3794, 0.1194], ["O", "2i", 0.3469, 0.9937, 0.8559], ["O", "2i", 0.3764, 0.7525, 0.3337], ["O", "2i", 0.4422, 0.1847, 0.3431]], "relaxed_in": "r²SCAN", "starting_structure": "a calculated one from the Materials Project"}, "values": {"infrared_active_lines": 42, "strongest_line_cm-1": 653, "its_intensity_km_per_mol": 1026, "total_intensity_km_per_mol": 6992, "highest_polar_longitudinal_frequency_cm-1": 841, "lines": [{"frequency_cm-1": 65, "symmetry": "Au", "relative_intensity": 3, "raman_active": false, "kinetic_energy": "O 38%, Se 30%, Sr 30%"}, {"frequency_cm-1": 73, "symmetry": "Ag", "relative_intensity": null, "raman_active": true, "kinetic_energy": "Sr 33%, Se 32%, O 30%"}, {"frequency_cm-1": 78, "symmetry": "Ag", "relative_intensity": null, "raman_active": true, "kinetic_energy": "Sr 42%, Se 23%, O 21%"}, {"frequency_cm-1": 82, "symmetry": "Ag", "relative_intensity": null, "raman_active": true, "kinetic_energy": "Se 36%, O 33%, Sr 27%"}, {"frequency_cm-1": 82, "symmetry": "Au", "relative_intensity": 1, "raman_active": false, "kinetic_energy": "Sr 44%, Se 33%, O 18%"}, {"frequency_cm-1": 84, "symmetry": "Ag", "relative_intensity": null, "raman_active": true, "kinetic_energy": "Sr 49%, Se 29%, O 18%"}, {"frequency_cm-1": 89, "symmetry": "Ag", "relative_intensity": null, "raman_active": true, "kinetic_energy": "Sr 38%, O 29%, Se 20%"}, {"frequency_cm-1": 94, "symmetry": "Au", "relative_intensity": 1, "raman_active": false, "kinetic_energy": "Sr 33%, O 33%, Se 25%"}, {"frequency_cm-1": 99, "symmetry": "Ag", "relative_intensity": null, "raman_active": true, "kinetic_energy": "Se 49%, O 31%, Sr 17%", "motion": "shifts SeO₃ groups"}, {"frequency_cm-1": 99, "symmetry": "Au", "relative_intensity": 3, "raman_active": false, "kinetic_energy": "Se 32%, Sr 30%, O 30%"}, {"frequency_cm-1": 101, "symmetry": "Au", "relative_intensity": 6, "raman_active": false, "kinetic_energy": "Sr 41%, O 35%, Se 23%"}, {"frequency_cm-1": 103, "symmetry": "Ag", "relative_intensity": null, "raman_active": true, "kinetic_energy": "Sr 44%, Se 34%, O 17%"}, {"frequency_cm-1": 110, "symmetry": "Au", "relative_intensity": 4, "raman_active": false, "kinetic_energy": "O 30%, Se 29%, Sr 28%"}, {"frequency_cm-1": 110, "symmetry": "Ag", "relative_intensity": null, "raman_active": true, "kinetic_energy": "O 35%, Sr 29%, Se 28%"}, {"frequency_cm-1": 114, "symmetry": "Ag", "relative_intensity": null, "raman_active": true, "kinetic_energy": "Sr 39%, Se 33%, O 24%"}, {"frequency_cm-1": 117, "symmetry": "Au", "relative_intensity": 9, "raman_active": false, "kinetic_energy": "Sr 43%, Se 34%, O 21%"}, {"frequency_cm-1": 120, "symmetry": "Ag", "relative_intensity": null, "raman_active": true, "kinetic_energy": "Se 38%, Sr 28%, O 24%"}, {"frequency_cm-1": 122, "symmetry": "Ag", "relative_intensity": null, "raman_active": true, "kinetic_energy": "Sr 33%, Se 30%, O 30%"}, {"frequency_cm-1": 127, "symmetry": "Au", "relative_intensity": 4, "raman_active": false, "kinetic_energy": "Se 37%, Sr 35%, O 22%"}, {"frequency_cm-1": 131, "symmetry": "Au", "relative_intensity": 2, "raman_active": false, "kinetic_energy": "Se 42%, O 35%, Sr 19%", "motion": "shifts SeO₃ groups"}, {"frequency_cm-1": 135, "symmetry": "Ag", "relative_intensity": null, "raman_active": true, "kinetic_energy": "O 39%, Se 27%, Sr 25%"}, {"frequency_cm-1": 142, "symmetry": "Au", "relative_intensity": 8, "raman_active": false, "kinetic_energy": "Se 37%, Sr 30%, O 28%"}, {"frequency_cm-1": 143, "symmetry": "Ag", "relative_intensity": null, "raman_active": true, "kinetic_energy": "O 44%, Se 39%"}, {"frequency_cm-1": 143, "symmetry": "Ag", "relative_intensity": null, "raman_active": true, "kinetic_energy": "Se 57%, O 26%, Sr 16%", "motion": "shifts SeO₃ groups"}, {"frequency_cm-1": 145, "symmetry": "Au", "relative_intensity": 1, "raman_active": false, "kinetic_energy": "Cu 37%, Sr 26%, O 22%"}, {"frequency_cm-1": 152, "symmetry": "Ag", "relative_intensity": null, "raman_active": true, "kinetic_energy": "Sr 35%, O 32%, Cu 18%"}, {"frequency_cm-1": 163, "symmetry": "Ag", "relative_intensity": null, "raman_active": true, "kinetic_energy": "O 42%, Cu 24%, Sr 20%"}, {"frequency_cm-1": 164, "symmetry": "Ag", "relative_intensity": null, "raman_active": true, "kinetic_energy": "Cu 35%, O 25%, Se 21%"}, {"frequency_cm-1": 165, "symmetry": "Au", "relative_intensity": 7, "raman_active": false, "kinetic_energy": "O 36%, Sr 30%, Cu 18%"}, {"frequency_cm-1": 167, "symmetry": "Au", "relative_intensity": 4, "raman_active": false, "kinetic_energy": "O 42%, Se 34%"}, {"frequency_cm-1": 172, "symmetry": "Au", "relative_intensity": 5, "raman_active": false, "kinetic_energy": "O 69%", "motion": "turns SeO₃ groups"}, {"frequency_cm-1": 175, "symmetry": "Ag", "relative_intensity": null, "raman_active": true, "kinetic_energy": "O 48%, Se 37%"}, {"frequency_cm-1": 177, "symmetry": "Au", "relative_intensity": 6, "raman_active": false, "kinetic_energy": "O 37%, Sr 31%, Se 29%"}, {"frequency_cm-1": 183, "symmetry": "Ag", "relative_intensity": null, "raman_active": true, "kinetic_energy": "Sr 47%, O 30%, Se 18%"}, {"frequency_cm-1": 184, "symmetry": "Au", "relative_intensity": 7, "raman_active": false, "kinetic_energy": "Sr 34%, O 28%, Se 28%"}, {"frequency_cm-1": 200, "symmetry": "Ag", "relative_intensity": null, "raman_active": true, "kinetic_energy": "O 66%", "motion": "turns SeO₃ groups"}, {"frequency_cm-1": 204, "symmetry": "Au", "relative_intensity": 0, "raman_active": false, "kinetic_energy": "O 75%", "motion": "turns SeO₃ groups"}, {"frequency_cm-1": 211, "symmetry": "Au", "relative_intensity": 1, "raman_active": false, "kinetic_energy": "O 68%, Se 23%", "motion": "turns SeO₃ groups"}, {"frequency_cm-1": 211, "symmetry": "Ag", "relative_intensity": null, "raman_active": true, "kinetic_energy": "O 79%", "motion": "turns SeO₃ groups"}, {"frequency_cm-1": 215, "symmetry": "Au", "relative_intensity": 6, "raman_active": false, "kinetic_energy": "O 82%", "motion": "turns SeO₃ groups"}, {"frequency_cm-1": 222, "symmetry": "Ag", "relative_intensity": null, "raman_active": true, "kinetic_energy": "O 70%, Se 20%", "motion": "turns SeO₃ groups"}, {"frequency_cm-1": 227, "symmetry": "Au", "relative_intensity": 12, "raman_active": false, "kinetic_energy": "O 70%", "motion": "turns SeO₃ groups"}, {"frequency_cm-1": 239, "symmetry": "Ag", "relative_intensity": null, "raman_active": true, "kinetic_energy": "O 87%", "motion": "turns SeO₃ groups"}, {"frequency_cm-1": 244, "symmetry": "Ag", "relative_intensity": null, "raman_active": true, "kinetic_energy": "O 61%, Se 17%", "motion": "turns SeO₃ groups"}, {"frequency_cm-1": 253, "symmetry": "Au", "relative_intensity": 6, "raman_active": false, "kinetic_energy": "O 64%, Cu 22%"}, {"frequency_cm-1": 258, "symmetry": "Ag", "relative_intensity": null, "raman_active": true, "kinetic_energy": "O 82%", "motion": "turns SeO₃ groups"}, {"frequency_cm-1": 274, "symmetry": "Au", "relative_intensity": 5, "raman_active": false, "kinetic_energy": "O 56%, Cu 28%"}, {"frequency_cm-1": 296, "symmetry": "Au", "relative_intensity": 15, "raman_active": false, "kinetic_energy": "O 81%"}, {"frequency_cm-1": 297, "symmetry": "Ag", "relative_intensity": null, "raman_active": true, "kinetic_energy": "O 59%, Cu 26%"}, {"frequency_cm-1": 313, "symmetry": "Ag", "relative_intensity": null, "raman_active": true, "kinetic_energy": "O 69%, Cu 16%"}, {"frequency_cm-1": 315, "symmetry": "Au", "relative_intensity": 4, "raman_active": false, "kinetic_energy": "O 61%, Cu 23%, Se 16%"}, {"frequency_cm-1": 341, "symmetry": "Au", "relative_intensity": 2, "raman_active": false, "kinetic_energy": "O 85%", "motion": "bends SeO₃ groups"}, {"frequency_cm-1": 347, "symmetry": "Au", "relative_intensity": 20, "raman_active": false, "kinetic_energy": "O 89%", "motion": "bends SeO₃ groups"}, {"frequency_cm-1": 350, "symmetry": "Ag", "relative_intensity": null, "raman_active": true, "kinetic_energy": "O 85%", "motion": "bends SeO₃ groups"}, {"frequency_cm-1": 354, "symmetry": "Ag", "relative_intensity": null, "raman_active": true, "kinetic_energy": "O 83%", "motion": "bends SeO₃ groups"}, {"frequency_cm-1": 395, "symmetry": "Ag", "relative_intensity": null, "raman_active": true, "kinetic_energy": "O 94%", "motion": "bends SeO₃ groups"}, {"frequency_cm-1": 399, "symmetry": "Au", "relative_intensity": 20, "raman_active": false, "kinetic_energy": "O 89%", "motion": "bends SeO₃ groups"}, {"frequency_cm-1": 406, "symmetry": "Ag", "relative_intensity": null, "raman_active": true, "kinetic_energy": "O 91%", "motion": "bends SeO₃ groups"}, {"frequency_cm-1": 409, "symmetry": "Au", "relative_intensity": 3, "raman_active": false, "kinetic_energy": "O 94%", "motion": "bends SeO₃ groups"}, {"frequency_cm-1": 414, "symmetry": "Ag", "relative_intensity": null, "raman_active": true, "kinetic_energy": "O 93%", "motion": "bends SeO₃ groups"}, {"frequency_cm-1": 419, "symmetry": "Au", "relative_intensity": 9, "raman_active": false, "kinetic_energy": "O 91%", "motion": "bends SeO₃ groups"}, {"frequency_cm-1": 441, "symmetry": "Ag", "relative_intensity": null, "raman_active": true, "kinetic_energy": "O 84%", "motion": "bends SeO₃ groups"}, {"frequency_cm-1": 452, "symmetry": "Au", "relative_intensity": 16, "raman_active": false, "kinetic_energy": "O 84%", "motion": "bends SeO₃ groups"}, {"frequency_cm-1": 455, "symmetry": "Au", "relative_intensity": 7, "raman_active": false, "kinetic_energy": "O 88%", "motion": "bends SeO₃ groups"}, {"frequency_cm-1": 458, "symmetry": "Ag", "relative_intensity": null, "raman_active": true, "kinetic_energy": "O 82%", "motion": "bends SeO₃ groups"}, {"frequency_cm-1": 469, "symmetry": "Au", "relative_intensity": 21, "raman_active": false, "kinetic_energy": "O 87%", "motion": "bends SeO₃ groups"}, {"frequency_cm-1": 482, "symmetry": "Ag", "relative_intensity": null, "raman_active": true, "kinetic_energy": "O 88%", "motion": "bends SeO₃ groups"}, {"frequency_cm-1": 495, "symmetry": "Au", "relative_intensity": 25, "raman_active": false, "kinetic_energy": "O 81%", "motion": "bends SeO₃ groups"}, {"frequency_cm-1": 514, "symmetry": "Ag", "relative_intensity": null, "raman_active": true, "kinetic_energy": "O 87%", "motion": "bends SeO₃ groups"}, {"frequency_cm-1": 644, "symmetry": "Ag", "relative_intensity": null, "raman_active": true, "kinetic_energy": "O 84%, Se 15%", "motion": "stretches Se–O antisymmetrically"}, {"frequency_cm-1": 653, "symmetry": "Au", "relative_intensity": 100, "raman_active": false, "kinetic_energy": "O 84%, Se 16%", "motion": "stretches Se–O antisymmetrically"}, {"frequency_cm-1": 671, "symmetry": "Au", "relative_intensity": 83, "raman_active": false, "kinetic_energy": "O 82%, Se 18%", "motion": "stretches Se–O antisymmetrically"}, {"frequency_cm-1": 676, "symmetry": "Ag", "relative_intensity": null, "raman_active": true, "kinetic_energy": "O 82%, Se 18%", "motion": "stretches Se–O antisymmetrically"}, {"frequency_cm-1": 712, "symmetry": "Au", "relative_intensity": 94, "raman_active": false, "kinetic_energy": "O 83%, Se 17%", "motion": "stretches Se–O antisymmetrically"}, {"frequency_cm-1": 716, "symmetry": "Ag", "relative_intensity": null, "raman_active": true, "kinetic_energy": "O 83%, Se 17%", "motion": "stretches Se–O antisymmetrically"}, {"frequency_cm-1": 734, "symmetry": "Au", "relative_intensity": 48, "raman_active": false, "kinetic_energy": "O 81%, Se 19%", "motion": "stretches Se–O antisymmetrically"}, {"frequency_cm-1": 744, "symmetry": "Ag", "relative_intensity": null, "raman_active": true, "kinetic_energy": "O 82%, Se 17%", "motion": "stretches Se–O antisymmetrically"}, {"frequency_cm-1": 752, "symmetry": "Ag", "relative_intensity": null, "raman_active": true, "kinetic_energy": "O 83%, Se 17%", "motion": "stretches Se–O antisymmetrically"}, {"frequency_cm-1": 765, "symmetry": "Au", "relative_intensity": 64, "raman_active": false, "kinetic_energy": "O 83%, Se 17%", "motion": "stretches Se–O antisymmetrically"}, {"frequency_cm-1": 776, "symmetry": "Ag", "relative_intensity": null, "raman_active": true, "kinetic_energy": "O 83%, Se 17%", "motion": "stretches Se–O antisymmetrically"}, {"frequency_cm-1": 783, "symmetry": "Au", "relative_intensity": 10, "raman_active": false, "kinetic_energy": "O 84%, Se 16%", "motion": "stretches Se–O antisymmetrically"}, {"frequency_cm-1": 791, "symmetry": "Au", "relative_intensity": 13, "raman_active": false, "kinetic_energy": "O 89%", "motion": "stretches Se–O symmetrically"}, {"frequency_cm-1": 804, "symmetry": "Ag", "relative_intensity": null, "raman_active": true, "kinetic_energy": "O 88%", "motion": "stretches Se–O"}, {"frequency_cm-1": 811, "symmetry": "Au", "relative_intensity": 23, "raman_active": false, "kinetic_energy": "O 88%", "motion": "stretches Se–O"}, {"frequency_cm-1": 818, "symmetry": "Ag", "relative_intensity": null, "raman_active": true, "kinetic_energy": "O 87%", "motion": "stretches Se–O"}, {"frequency_cm-1": 829, "symmetry": "Au", "relative_intensity": 4, "raman_active": false, "kinetic_energy": "O 88%", "motion": "stretches Se–O"}, {"frequency_cm-1": 829, "symmetry": "Ag", "relative_intensity": null, "raman_active": true, "kinetic_energy": "O 90%", "motion": "stretches Se–O symmetrically"}]}, "ground_state": {"method": "r²SCAN", "program": "dft", "energy_above_hull_meV_per_atom": 3, "magnetic_order": "antiferromagnetic"}, "notes_on_the_results": {"notes": ["The second strongest line, at 712 cm⁻¹, is 94% as strong as the strongest, so a small error could make them change places.", "The Born charges, as means over directions and each element's atoms, are 2.63 for Sr, 2.00 for Cu, 2.53 for Se and −1.65 for O. A line's dipole needn't follow from the mean Born charges, since their principal values run from 1.36 to 2.57 for Cu, from 1.11 to 3.67 for Se and from −2.99 to −0.83 for O.", "The remaining notes are on the crystal's structure and ground state.", "Without a U, the gap in r²SCAN of a compound with moments on an open d shell can be several times too narrow."]}, "run_times": {"this_property": ["r²SCAN finite-difference Γ-point phonons with their ground state (60 atoms, 30 k-points, spin-polarised): 87 min on 16 vCPUs (AMD EPYC).", "r²SCAN single point with Berry-phase polarisation, 91 runs (60 atoms, 60 k-points, spin-polarised): 16 to 41 min each on 16 vCPUs (AMD EPYC), summing to 50 h.", "HSE06 single point (60 atoms, 12 k-points, spin-polarised): 3.4 min on 16 vCPUs (AMD EPYC).", "HSE06 DFPT permittivity and Born charges with their ground state (60 atoms, 12 k-points, further k-points of its own for the field's response, spin-polarised): 32 min on 32 vCPUs (AMD EPYC).", "Together these used 842 vCPU-hours."]}}